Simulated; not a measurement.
{"property": "adsorption energy", "adsorbate": "NH2", "adsorbate_name": "amino radical", "adsorbate_formula": "H2N", "surface": "bare TaC(100)", "series": ["Adsorption of NHx on bare TaC(100), changing the number of H", "Adsorption of the radicals CH3, NH2, OH and F on bare TaC(100), changing the element", "Adsorption of NH2 on the bare (100) faces of cubic nitrides and carbides, changing the compound"], "definition": "The energy of the slab with one adsorbate, less those of the relaxed clean slab and the free adsorbate, so that a negative one means binding. It has no zero-point, thermal or spin–orbit term.", "method": "Plane-wave PAW DFT, with a dipole correction and Gaussian smearing of 0.2 eV, extrapolated to none. r²SCAN+rVV10 relaxed the slabs at a cutoff of 570 eV with a shifted 3×3 mesh, and their energies are single points with a shifted 4×4 mesh. rev-vdW-DF2, vdW-DF2 and RPBE each relaxed the lowest structure and its references again, with no search of its own (so a looser form may be lower in it) and with the slab scaled to its own lattice, at 510 eV (570 for vdW-DF2). The free adsorbate is in a box, at Γ with 0.01 eV of smearing. The DFT code's cutoffs are the middle of a smooth edge, and its single points have its search for lower electronic states. The slab's runs have no spin, and that with the adsorbate was tested for a magnetic state.", "slab": "The slab was cut from the bulk crystal, with 4 atomic layers. The lowest 2 are held at the bulk's places. Its cell has 52 Ta and 52 C, and one adsorbate on one side, which is 0.78 per nm².", "search": "The learned potential PET-MAD with D3 and another learned potential proposed poses from 208 starts and 24 further moves. DFT took a few steps in 5 trials, and went on to relax 2. The search was for the whole molecule, and didn't look for its reactions, whose products may lie much lower. Starts were put in contact, so a barrier may lie between the gas and a structure here.", "known_errors": "Against 5 measured energies of small molecules on RuO₂, IrO₂ and TiN, r²SCAN+rVV10 failed our check. It missed them by 0.47 eV on average (41% of their mean), mostly binding too strongly. The other methods' errors in the energies were 31% in rev-vdW-DF2, 17% in vdW-DF2 and 36% in RPBE. Against the RPA on its own structures, on Cu, Ru, Mo and TiN, r²SCAN+rVV10 bound molecules more strongly by 0.42 eV on average (44%, in 38 cases), and atoms and radicals by 0.45 eV (12%, in 17). rev-vdW-DF2 did so by 21% and 13%. In 70 random cases, two searches that were at least as thorough as this one differed by over 0.05 eV in five (by up to 1.2 eV, or about 50%), and in a sixth only one of them found a minimum with the molecule whole. So a lower structure is missed in a few per cent or more. In 25 cases, 1.3 to 2 times the area moved the energy by 0.02 eV on average (1%), and 0.19 at most. On ten metallic faces two more held layers moved CO's and O's energies by 0.06 eV on average (2%), and by 0.13 at most.", "adsorption_energy_eV": {"r²SCAN+rVV10": -3.13, "rev-vdW-DF2": -3.15, "vdW-DF2": -3.01, "RPBE": -2.67}, "agreement": "The 4 functionals agree on the sign. They span 0.48 eV, or 15% of r²SCAN+rVV10's value.", "in_r²SCAN+rVV10": {"geometry": {"about": "A bond here is a distance within 0.4 Å of the sum of two covalent radii, or 0.3 Å with H.", "binding": "Its N is bonded to 1 Ta of the surface.", "bonds_to_the_surface": {"adsorbate N (which had bonds to 2 H) to surface Ta (which had 5 C among its neighbours)": {"ang": [2.0], "bond_index_ICOBI": [1.03]}}, "height_of_its_lowest_N_over_the_outermost_C_and_Ta_ang": 2.24, "its_most_changed_bonds_free_and_adsorbed_ang": {"N–H": [[1.026, 1.009], [1.026, 1.01]]}, "angles_free_and_adsorbed_deg": {"at its bonded N": [[102.8], [110.2]]}, "largest_move_in_the_slab_but_for_H_ang": {"Ta": 0.34}, "shortest_distance_to_its_periodic_images_ang": 9.73}, "parts_of_the_energy_eV": {"straining_the_slab": 0.87, "straining_the_adsorbate": 0.05, "joining_the_two_in_those_shapes": -4.05}, "rVV10's_term_within_the_whole_eV": -0.11, "bader_charges_e": {"net_on_the_adsorbate's_atoms": -0.53, "at_its_closest_bonds_before_and_after": {"adsorbate N (which had bonds to 2 H)": [-0.67, -1.27], "surface Ta (which had 5 C among its neighbours)": [1.98, 2.29]}}, "dipole_of_the_free_adsorbate_debye": 1.77, "work_function_clean_and_covered_eV": [3.62, 3.47], "d_band_centre_of_the_clean_site_from_the_fermi_level_eV": {"Ta": 0.38}, "moments_muB": {"free_adsorbate": 1.0, "clean_slab": 0.0, "slab_with_the_adsorbate": 0.0, "of_which_on_the_adsorbate_by_hirshfeld": 0.0}, "vibrations": {"about": "Harmonic and unscaled. The slab is fixed. Modes against the surface are rough, and those under 100 cm⁻¹ aren't listed.", "free_per_cm": [3455, 3361, 1531], "adsorbed_per_cm": [3629, 3530, 1526, 586, 576, 415, 218, 169, 144], "change_of_zero_point_energy_on_adsorption_eV": 0.15}, "other_relaxed_structures": [{"binding": "Its N is bonded to 2 Ta of the surface.", "closest_bonds": ["adsorbate N (which had bonds to 2 H) to surface Ta (which had 5 C among its neighbours), 2.33 Å", "adsorbate N (which had bonds to 2 H) to surface Ta (which had 5 C among its neighbours), 2.33 Å"], "energy_from_the_same_zero_eV": -2.77}], "structure": {"about": "In Å, from the slab's nearest atom, with z along the outward normal.", "cell_ang": [[11.354, 0.0, 0.0], [0.0, 11.354, 0.0], [0.0, 0.0, 24.0]], "adsorbate": ["N 0.00 0.00 2.00", "H -0.81 -0.16 2.58", "H 0.81 0.16 2.58"], "nearest_atoms_of_the_slab": ["Ta 0.00 0.00 0.00", "C 2.18 0.44 -0.16", "C -2.18 -0.44 -0.16", "C 0.44 -2.21 -0.22", "C -0.44 2.21 -0.22", "Ta 2.63 -1.76 -0.34", "Ta -1.75 -2.63 -0.34", "Ta 1.75 2.63 -0.34", "Ta -2.63 1.76 -0.34", "C 0.00 0.00 -2.39"]}}, "as_the_other_functionals_relaxed_it": {"rev-vdW-DF2": {"lattice_longer_by_percent": 0.2, "bond_from_its_N_to_Ta_ang": 2.01}, "vdW-DF2": {"lattice_longer_by_percent": 2.3, "bond_from_its_N_to_Ta_ang": 2.03}, "RPBE": {"lattice_longer_by_percent": 0.9, "bond_from_its_N_to_Ta_ang": 2.03}}, "orbital_levels_from_the_vacuum_eV": {"about": "An empty level within 1.2 eV of the vacuum is left out.", "r²SCAN+rVV10": {"free_adsorbate": {"highest_filled": -7.51, "lowest_empty": -3.56}}}, "runs_below": "They are those on the slab with its adsorbate, and any that ran out of memory. The references' had like inputs, and are left out with their warnings. The first steps were stopped after six on purpose, which the DFT code can call a failure.", "run_times": ["run in the DFT code that needed more memory, 7 runs: 280 to 966 s each on 8 vCPUs (AMD EPYC, Intel Xeon).", "relaxations with a learned potential, and not DFT (107 atoms): 17 s on one shared H100.", "search for poses with the learned potential PET-MAD-S 1.6.0 and D3 (107 atoms): 591 s on 16 vCPUs (AMD EPYC).", "r²SCAN+rVV10 first steps from several poses in the DFT code, 2 runs (107 atoms): 451 to 2,115 s each on 16 vCPUs (AMD EPYC, Intel Xeon).", "r²SCAN+rVV10 forces at displaced structures, for vibrations, in the DFT code (107 atoms): 3,433 s on 16 vCPUs (Intel Xeon).", "r²SCAN+rVV10 single point (107 atoms): 2,666 s on 32 vCPUs (Intel Xeon).", "r²SCAN+rVV10 single point (107 atoms): 553 s on 16 vCPUs (AMD EPYC).", "run in the DFT code that needed more memory: 706 s on 16 vCPUs (AMD EPYC).", "rev-vdW-DF2 relaxation (107 atoms): 616 s on 8 vCPUs (Intel Xeon).", "rev-vdW-DF2 single point (107 atoms): 227 s on 16 vCPUs (Intel Xeon).", "vdW-DF2 relaxation (107 atoms): 313 s on 16 vCPUs (AMD EPYC).", "vdW-DF2 single point (107 atoms): 215 s on 16 vCPUs (AMD EPYC).", "RPBE relaxation (107 atoms): 626 s on 8 vCPUs (Intel Xeon).", "RPBE single point (107 atoms): 183 s on 16 vCPUs (AMD EPYC)."]}